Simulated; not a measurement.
{"formula": "SrIrF6", "space_group": "R-3", "property": "band gap and magnetic moments under pressure", "method": {"name": "r²SCAN, from cells of slightly less and more volume with the shape and atoms relaxed, at 0 K", "program": "The DFT code (and the DFT code for the ground state's spin–orbit coupling)", "known_error": "In our tests of r²SCAN on nine mostly stiff crystals without moments, the gap's dE/d ln V was on average 1.0 eV from the measured one and its dE/dP 7 meV per GPa, though a soft crystal's error per GPa can be many times that, and those tests say nothing of a magnet's slopes."}, "notes": ["The slopes leave out spin–orbit coupling, which can change them.", "The remaining notes are on the crystal's structure and ground state.", "The magnetic orders were compared without spin–orbit coupling, which is strong on Ir, and can change which is lowest.", "r²SCAN can choose the wrong magnetic order, or give one to a crystal that really has none."], "caution": "Some of these results are doubtful; see the notes after them.", "values": {"gap_slope_with_pressure_meV_per_GPa": -15.8, "gap_slope_with_log_volume_eV": 0.2, "least_direct_gap_slope_with_log_volume_eV": 0.26, "log_moment_slope_with_log_volume": 0.01, "hydrostatic_bulk_modulus_GPa": 12.4}, "structure": {"cell": {"a": 5.367, "c": 15.368}, "sites": [["Sr", "3a", 0, 0, 0], ["Ir", "3b", 0, 0, 0.5], ["F", "18f", -0.0328, 0.3531, 0.9084]], "relaxed_in": "r²SCAN", "starting_structure": "a calculated one from the Open Quantum Materials Database"}, "ground_state": {"method": "r²SCAN", "program": "The DFT code, and the DFT code for spin–orbit coupling, in r²SCAN's locally collinear form", "energy_above_hull_meV_per_atom": 34, "band_gap_eV": 0.48, "band_gap_with_spin_orbit_eV": 0.72, "magnetic_order": "ferromagnetic", "kind_of_order_is_decided_in_this_method": false}, "notes_on_the_results": {"notes": ["With 2% less and more volume (steps of 0.02 in ln V), and the shape and atoms relaxed, in the same magnetic order, the pressure changes by +0.29 and −0.20 GPa, which is a bulk modulus of 12.4 GPa. Each 1% of volume changes a by 0.49% and c by 0.02%.", "The r²SCAN gap changes by −6 meV when squeezed and by +2 meV when stretched, so dE/d ln V is 0.20 eV and dE/dP is −15.8 meV per GPa. The two sides differ, so that slope is rough.", "The least direct gap changes by −5 meV when squeezed and by +5 meV when stretched, so its dE/d ln V is 0.26 eV and its dE/dP is −20.7 meV per GPa.", "The integral of the spin density's size, which is 0.14 μB per atom, changes by −0.03% when squeezed and by +0.03% when stretched, so d ln m/d ln V is 0.01. The net moment doesn't change.", "Its elastic constants didn't settle whether the structure is mechanically stable, and these results are for it with its symmetry kept.", "A slope of under 1 eV in the volume is within the method's error, so even its sign is unsure.", "The remaining notes are on the crystal's structure and ground state.", "The crystal lies 34 meV per atom above another structure of this formula, one built by analogy with a form of BaIrF₆, in space group P-1.", "The magnetic order is undecided, since the lowest states are too close to rank with confidence.", "The gap depends on the order: in r²SCAN and on the same k-points, another state, with opposed spins and no net moment, has a gap that is 0.09 eV wider.", "Without a U, the gap in r²SCAN of a compound with moments on an open d shell can be several times too narrow.", "Spin–orbit coupling takes the ground state's largest spin moment from 0.53 to 0.09 μB.", "The two runs' gaps are 0.75 eV with the coupling and 0.51 eV without it, and the gap that is given adds that change to the ground state's own.", "With spin–orbit coupling, Ir's spin density can point many ways within each atom, and r²SCAN has no unique form for that. The run with it takes the locally collinear form, which follows the spin's direction at each point. The gap and Ir's spin can depend strongly on that choice, and on the code. The projected form, which is the DFT code's default and takes only the spin along one axis, tends to give narrower gaps, and the multicollinear form wider ones. None is known to be the most accurate."]}, "run_times": {"this_property": ["r²SCAN relaxation in a fixed cell, 7 runs (8 atoms, 7×7×7 k-mesh, spin-polarised): from 6 s (1 step) to 13 s (3 steps) on 16 vCPUs (AMD EPYC), summing to 72 s.", "r²SCAN single point with band energies, 3 runs (8 atoms, 7×7×7 k-mesh, spin-polarised): from 6 s (bands at 55 k-points) to 7 s (bands at 53 k-points) on 16 vCPUs (AMD EPYC), summing to 20 s.", "Together these used 25 vCPU-minutes."]}}